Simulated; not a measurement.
{"material": "GaN with Sr on 8.33% of the cation sites and Hf on 8.33% of the cation sites, stress-free", "series": ["GaN with 4 X on cation sites and 4 Hf on cation sites, in a cell of 48 formula units, stress-free: the element X changes", "GaN with 4 Sr on cation sites and 4 X on cation sites, in a cell of 48 formula units, stress-free: the element X changes", "GaN with n Sr on cation sites and n Hf on cation sites, in a cell of 48 formula units, stress-free: the number n changes"], "method": "Plane-wave PAW DFT in our DFT code, with static nuclei, in a neutral periodic cell of 48 formula units, Ga40Sr4Hf4N48. Structures were searched with the learned potential PET-MAD, which also proposed the steps, and relaxed on r²SCAN+rVV10's forces at the k-point (¼, ¼, ¼). Values in r²SCAN, PBEsol and LDA are each relaxed again in that functional, on its own lattice, and HSE06's are single points on the r²SCAN+rVV10 structures. Energies, gaps and charges are taken on four k-points that include Γ, after a search for lower electronic states, which also tries spin in the main method, and in the others if the gap is narrow. A gap is between the last filled and the first empty level there, a defect's included. The smooth cutoff is centred at 570 eV, or 510 eV in HSE06. The cell's size and c/a are free, and it keeps its hexagonal shape. The cations are in one fixed quasi-random arrangement. Coordinations are Hoppe's effective ones, with their weighted bond lengths. The dopants' and vacancies' sites aren't searched again in the reversed state, so it can differ in energy. Uniform reversal is a climbing elastic band on which the columns of atoms along c are held in step. The atoms are otherwise free. A barrier is its top over the starting state. That top wasn't tested for a second unstable direction, so a lower way may lie beside it. The polarisation is half the charge that a reversal moves along c, by Berry phases. Those phases, and the images' and the reversed state's energies, are at (¼, ¼, ¼). The steepest slope is the field along c at which the band's own path would run downhill throughout. Nothing is relaxed in a field, so it only estimates the intrinsic coercive field. Real films switch by nuclei and moving walls, at lower fields. The free path holds no atoms, and its barrier depends on the cell's size. It was searched with PET-MAD, on which its way between the saddles rests. The other methods have only the saddle that is highest in the main one.", "known_errors": ["The checks against measurements give mean differences, for r²SCAN+rVV10 unless another method is named. Our marks were set beforehand. A value's is in brackets, and changes between compositions or stresses have to be within 50% of their size, with 80% going the right way.", "The polarisation, against the remanent one of AlScN, AlBN, AlYN, AlGdN, GaScN and ZnMgO films: 7% off on 15 values (mark 10%); the changes are 37% off; 6 of 6 go the right way. This met our marks.", "The steepest slope of a uniform reversal's energy against its polarisation, in stress-free cells, against alloy films' coercive fields: 4.0 times as large on 9 values (mark 50%). This missed our marks. In clamped AlScN it's 6 times. Films switch by nuclei and moving walls.", "That slope's relative changes, against those of coercive fields: the changes are 39% off; 12 of 14 go the right way. This met our marks.", "Barriers have no measured values. Other dopants weren't checked, nor the effects of vacancies.", "VASP's r²SCAN+rVV10 differs by 1% on 6 barriers (of 228 meV per formula unit on average).", "In undoped crystals, on 24 barriers (of 409 meV per formula unit on average), the differences from the RPA are 3% for r²SCAN+rVV10, 4% for r²SCAN, 8% for PBEsol, 4% for LDA and 2% for HSE06.", "The free path is searched twice, the second time harder, and the lower sound one is kept. ", "Our DFT code warns that the Berry phases' mesh is coarse, but 2×2×4 k-points changed 7 polarisations by 0.2% at most.", "Another quasi-random arrangement of the dopants changed 12 uniform barriers by 4% on average, and 19 meV per formula unit at most."], "starting_state": {"r²SCAN+rVV10": {"a_A": 3.277, "c_A": 5.257, "c_over_a": 1.604, "mean_u": 0.3811, "least_and_most_buckling_of_a_column_A": [0.29, 0.74], "volume_per_cation_site_A3": 24.44, "by_element": {"Ga": {"coordination": 3.9, "bond_A": 1.956, "bader_charge_e": 1.64}, "Sr": {"coordination": 4.0, "bond_A": 2.393, "bader_charge_e": 1.45}, "Hf": {"coordination": 4.1, "bond_A": 2.064, "bader_charge_e": 2.35}, "N": {"coordination": 3.7, "bond_A": 1.968, "bader_charge_e": -1.68}}}, "gap_eV": {"r²SCAN+rVV10": 1.75, "HSE06": 2.64}}, "uniform_reversal": {"by the layered hexagonal structure": {"motion": "Each buckled layer flattens, and buckles the other way.", "barrier_meV_per_formula_unit": {"r²SCAN+rVV10": 384.1, "r²SCAN": 390.6, "PBEsol": 355.4, "LDA": 368.2, "HSE06": 387.2}, "polarisation_uC_per_cm2": {"r²SCAN+rVV10": 123.3, "r²SCAN": 122.7, "PBEsol": 123.0, "LDA": 125.4}, "steepest_slope_as_a_field_there_and_back_MV_per_cm": {"r²SCAN+rVV10": [34.6, 31.0], "r²SCAN": [34.7, 31.3], "PBEsol": [32.7, 29.4], "LDA": [33.8, 30.6]}, "reversed_state's_energy_meV_per_formula_unit": {"r²SCAN+rVV10": 20.5, "r²SCAN": 20.1, "PBEsol": 18.6, "LDA": 19.5}, "r²SCAN+rVV10": {"anions'_mean_travel_against_the_cations_A": 1.255, "effective_charge_of_an_anion_over_that_travel_e": -3.0, "images": {"charge_switched_uC_per_cm2": [0.0, 5.0, 14.3, 30.7, 56.0, 88.1, 123.5, 158.2, 189.8, 215.3, 231.7, 241.3, 246.5], "energy_meV_per_formula_unit": [0.0, 16.7, 65.8, 145.3, 249.7, 345.4, 384.0, 347.0, 255.2, 154.3, 78.9, 34.5, 20.5], "largest_force_left_eV_per_A": 0.03}}, "top": {"r²SCAN+rVV10": {"a_A": 3.417, "c_A": 4.735, "c_over_a": 1.386, "mean_u": 0.5011, "least_and_most_buckling_of_a_column_A": [-0.02, 0.0], "volume_per_cation_site_A3": 23.94, "by_element": {"Ga": {"coordination": 3.6, "bond_A": 1.964, "bader_charge_e": 1.66}, "Sr": {"coordination": 4.7, "bond_A": 2.37, "bader_charge_e": 1.41}, "Hf": {"coordination": 4.7, "bond_A": 2.104, "bader_charge_e": 2.39}, "N": {"coordination": 3.5, "bond_A": 1.981, "bader_charge_e": -1.7}}}, "gap_eV": {"r²SCAN+rVV10": 1.46, "HSE06": 2.22}}}}, "lowest_free_path_found": {"search": "PET-MAD relaxed 10 paths, towards 1 reversed state. The one that was kept, by its r²SCAN+rVV10 top, began as the route by the layered hexagonal structure, taken by single columns. It has 21 high summits in PET-MAD, of which r²SCAN+rVV10 refined 1.", "barrier_meV_per_formula_unit": {"r²SCAN+rVV10": 87.9, "r²SCAN": 84.8, "PBEsol": 81.6, "LDA": 86.2, "HSE06": 83.2}, "r²SCAN+rVV10": {"barrier_eV_per_cell": 4.22, "barrier_over_the_lowest_uniform_one": 0.23, "columns_at_the_top": {"under a fifth of the way": 3, "on their way": 1, "over four fifths of the way": 20}}, "top": {"r²SCAN+rVV10": {"a_A": 3.292, "c_A": 5.278, "c_over_a": 1.603, "mean_u": 0.5867, "least_and_most_buckling_of_a_column_A": [-0.74, 0.69], "volume_per_cation_site_A3": 24.77, "by_element": {"Ga": {"coordination": 3.9, "bond_A": 1.952, "bader_charge_e": 1.64}, "Sr": {"coordination": 4.0, "bond_A": 2.397, "bader_charge_e": 1.46}, "Hf": {"coordination": 4.3, "bond_A": 2.083, "bader_charge_e": 2.36}, "N": {"coordination": 3.7, "bond_A": 1.967, "bader_charge_e": -1.68}}}, "gap_eV": {"r²SCAN+rVV10": 1.43, "HSE06": 2.23}}}, "changes": {"from": "GaN, stress-free", "the barrier to uniform reversal by the layered hexagonal structure, in meV per formula unit": {"r²SCAN+rVV10": -106.1, "r²SCAN": -104.8, "PBEsol": -112.7, "LDA": -118.8, "HSE06": -102.5, "methods_agree_on_the_sign": "yes"}, "the barrier on the lowest free path found, in meV per formula unit": {"r²SCAN+rVV10": -38.3, "r²SCAN": -35.2, "PBEsol": -36.9, "LDA": -40.4, "HSE06": -33.2, "methods_agree_on_the_sign": "yes"}, "the polarisation that reverses by the layered hexagonal structure, in μC/cm²": {"r²SCAN+rVV10": -10.9, "r²SCAN": -10.8, "PBEsol": -10.7, "LDA": -11.2, "methods_agree_on_the_sign": "yes"}}, "r²SCAN+rVV10_structure_at_the_top_by_the_layered_hexagonal_structure": {"cell_A": [[10.251, 0.0, 0.0], [0.0, 11.836, 0.0], [0.0, 0.0, 9.471]], "fractional_positions": {"Ga": "0.0034 0.9995 0.9763; 0.1627 0.2466 0.9743; 0.9977 0.1645 0.2152; 0.1633 0.4123 0.2123; 0.9928 0.9995 0.4635; 0.1537 0.2518 0.4647; 0.9951 0.1663 0.7246; 0.1556 0.4043 0.7225; 0.0059 0.5014 0.9678; 0.1596 0.7569 0.9622; 0.0041 0.6690 0.2193; 0.1626 0.9199 0.2233; 0.9938 0.5013 0.4723; 0.1554 0.7505 0.4792; 0.9963 0.6658 0.7217; 0.1538 0.9244 0.7170; 0.3260 0.9958 0.9713; 0.4962 0.2517 0.9801; 0.3294 0.1705 0.2128; 0.4978 0.4130 0.2168; 0.5034 0.2518 0.4596; 0.3259 0.1613 0.7279; 0.3283 0.4952 0.9566; 0.5019 0.7472 0.9516; 0.4979 0.9220 0.2228; 0.5127 0.7484 0.4905; 0.5071 0.9212 0.7171; 0.8339 0.2559 0.9624; 0.6670 0.1660 0.2242; 0.6748 0.9961 0.4691; 0.8325 0.2475 0.4749; 0.6684 0.1608 0.7147; 0.8433 0.4191 0.7216; 0.6709 0.5039 0.9620; 0.8451 0.7472 0.9687; 0.8383 0.9185 0.2167; 0.6733 0.5017 0.4824; 0.8402 0.7538 0.4714; 0.6879 0.6752 0.7217; 0.8405 0.9177 0.7235", "Sr": "0.3329 0.0101 0.4720; 0.5160 0.4016 0.7279; 0.3301 0.6736 0.7223; 0.6656 0.0033 0.9703", "Hf": "0.3300 0.6680 0.2175; 0.3258 0.4860 0.4739; 0.8353 0.4145 0.2187; 0.6692 0.6715 0.2210", "N": "0.9991 0.0051 0.2197; 0.1579 0.2488 0.2036; 0.9970 0.1646 0.4742; 0.1432 0.4114 0.4585; 0.9950 0.0062 0.7208; 0.1600 0.2439 0.7352; 0.9922 0.1664 0.9662; 0.1662 0.4154 0.9780; 0.0062 0.5055 0.2173; 0.1609 0.7542 0.2147; 0.9977 0.6618 0.4692; 0.1408 0.9056 0.4565; 0.0034 0.4992 0.7229; 0.1361 0.7672 0.7284; 0.0036 0.6620 0.9722; 0.1624 0.9180 0.9855; 0.3327 0.0027 0.2062; 0.5002 0.2487 0.2230; 0.3264 0.2085 0.4588; 0.5154 0.4185 0.4581; 0.3222 0.9963 0.7372; 0.4970 0.2104 0.7173; 0.3319 0.1678 0.9821; 0.4957 0.4226 0.9875; 0.3286 0.4912 0.2365; 0.4996 0.7593 0.2226; 0.3317 0.6670 0.4589; 0.5227 0.9047 0.4808; 0.3106 0.4797 0.6981; 0.5344 0.7576 0.7219; 0.3319 0.6594 0.9852; 0.4740 0.9013 0.9599; 0.6669 0.9995 0.2356; 0.8357 0.2439 0.2273; 0.6681 0.1665 0.4618; 0.8325 0.4168 0.4609; 0.6798 0.9998 0.7040; 0.8307 0.2558 0.7126; 0.6675 0.1993 0.9774; 0.8401 0.4207 0.9806; 0.6608 0.4980 0.2136; 0.8441 0.7526 0.2265; 0.6750 0.6634 0.4593; 0.8363 0.9147 0.4605; 0.7010 0.5181 0.7308; 0.8431 0.7557 0.7144; 0.6730 0.6700 0.9836; 0.8589 0.9022 0.9802"}}, "run_times": ["one route's r²SCAN+rVV10 relaxations and elastic bands in our DFT code, with starts and steps from PET-MAD (96 atoms): 1,080 s on 8 vCPUs (AMD EPYC 9755).", "a search for paths with PET-MAD, and its r²SCAN+rVV10 saddles in our DFT code, 2 runs (96 atoms): 2,670 to 4,963 s each on 16 vCPUs (Intel Xeon 6975P-C, Intel Xeon Platinum 8488C).", "r²SCAN+rVV10 single points in our DFT code, with a search for lower electronic states and Bader charges (96 atoms): 1,004 s on 8 vCPUs (AMD EPYC 9755).", "the phases, bands and saddle relaxed again in r²SCAN, in our DFT code, with steps from PET-MAD (96 atoms): 761 s on 8 vCPUs (AMD EPYC 9755).", "r²SCAN single points in our DFT code, with a search for lower electronic states (96 atoms): 524 s on 8 vCPUs (AMD EPYC 9755).", "the phases, bands and saddle relaxed again in PBEsol, in our DFT code, with steps from PET-MAD (96 atoms): 585 s on 8 vCPUs (AMD EPYC 9755).", "PBEsol single points in our DFT code, with a search for lower electronic states (96 atoms): 97 s on 8 vCPUs (AMD EPYC 9755).", "the phases, bands and saddle relaxed again in LDA, in our DFT code, with steps from PET-MAD (96 atoms): 525 s on 8 vCPUs (AMD EPYC 9755).", "LDA single points in our DFT code, with a search for lower electronic states (96 atoms): 85 s on 8 vCPUs (AMD EPYC 9755).", "HSE06 single points in our DFT code, with a search for lower electronic states (96 atoms): 43 s on one H100.", "r²SCAN+rVV10 single points in our DFT code, with a search for lower electronic states and Berry phases (96 atoms): 893 s on 8 vCPUs (AMD EPYC 9755).", "r²SCAN single points in our DFT code, with a search for lower electronic states and Berry phases (96 atoms): 674 s on 8 vCPUs (AMD EPYC 9755).", "PBEsol single points in our DFT code, with a search for lower electronic states and Berry phases (96 atoms): 189 s on 8 vCPUs (AMD EPYC 9755).", "LDA single points in our DFT code, with a search for lower electronic states and Berry phases (96 atoms): 159 s on 8 vCPUs (AMD EPYC 9755)."]}